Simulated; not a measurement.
{"formula": "TaNb4Zn", "space_group": "P4/mmm", "property": "Bader charges", "method": {"name": "r²SCAN, with Bader's analysis of the density", "program": "our DFT code", "known_error": "In our tests on over 100 crystals, our DFT code's and VASP's mean charges of an element differed by 0.01 e in the median, and by about 0.3 e at most, in perchlorates, where our DFT code's match a calculation with all the electrons."}, "notes": ["Sites are numbered by element in the order of the structure's list, and are given only where an element's atoms differ by 0.05 e or more.", "A Bader charge is not an oxidation state: in a salt it's usually smaller, and in an alloy it also counts how the atoms share the space.", "Our own script averages the atoms' charges, and gives any maximum of the density on a bond between two like atoms of a non-metal or metalloid to those atoms.", "Electrons between the atoms, as in an electride, count as an atom's unless the density has a maximum there.", "The values leave out spin–orbit coupling."], "values": {"mean_charges_e": {"Ta": -0.04, "Nb": 0.19, "Zn": -0.71}, "charges_of_unlike_sites_e": {"Nb1": 0.29, "Nb2": 0.08}, "mean_basin_volumes_Å3": {"Ta": 18.8, "Nb": 17.3, "Zn": 15.9}}, "structure": {"cell": {"a": 3.361, "c": 9.198}, "sites": [["Ta", "1a", 0, 0, 0], ["Nb", "2g", 0, 0, 0.3425], ["Nb", "2h", 0.5, 0.5, 0.1763], ["Zn", "1d", 0.5, 0.5, 0.5]], "relaxed_in": "r²SCAN", "starting_structure": "a calculated one from the Alexandria database"}, "ground_state": {"method": "r²SCAN", "program": "our DFT code", "energy_above_hull_meV_per_atom": 36, "magnetic_order": "none"}, "run_times": {"this_property": ["Our DFT code, r²SCAN single point with Bader charges (6 atoms, 864 k-points): 30 s on 4 vCPUs (AMD EPYC)."]}}